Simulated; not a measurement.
{"formula": "CaNiGe", "space_group": "P2_1/c", "property": "orbital make-up of the electronic states", "method": {"name": "r²SCAN, with Löwdin's projections of the states", "program": "our DFT code", "known_error": "In our tests on 61 crystals, our DFT code and VASP agreed within 0.05 eV on a centre and 1 point on a share nine times in ten, but another choice of orbitals often changes a share by 10 to 60% of itself, and typically moves a centre by 0.1 eV, or by 0.3 for an early metal's d and 0.7 for a metal's p."}, "notes": ["Our DFT code projects the states on free atoms' orbitals, made orthogonal by Löwdin's method, and our own script averages over energy, so counts and shares are approximate.", "A shell's centre is the mean energy of the middle 80% of its filled states, over all its element's atoms, and its marks are the means around their 10% and 90% points. Its count includes its share of the bonds, so a formally empty shell has one too.", "Energies are from the Fermi level, and states are counted down to −12 eV, or −17 for Ge 4s and Ge 4p. A shell may have gaps between its marks, so its centre is a mean and needn't be a level. Weight in a distant band can pull a mark far out, and the centre too.", "Densities of states are of both spins, and are converged to about 5%, except beside narrow peaks and in dips. Those at the Fermi level are averaged over about 0.1 eV, so beside a steep edge they take in its tail.", "The rest of the states lies in shells that aren't named, such as most elements' outer s, or in no orbital, as between the atoms. Most metals' empty p shells aren't projected on, so their neighbours' counts and shares take in part of that weight.", "The empty d shell of Ca is projected on for the shares, and not for the counts.", "The d shell of Ca is wide enough to take in part of the neighbours' states, so its weight at the Fermi level can be too high."], "values": {"filled_shells": {"Ni 3d": {"electrons_per_atom": 9.0, "centre_eV": -2.0, "lower_mark_eV": -3.3, "upper_mark_eV": -1.1}, "Ge 4s": {"electrons_per_atom": 1.6, "centre_eV": -8.87, "lower_mark_eV": -9.9, "upper_mark_eV": -4.9}, "Ge 4p": {"electrons_per_atom": 3.6, "centre_eV": -2.84, "lower_mark_eV": -4.6, "upper_mark_eV": -0.7}}, "states_at_the_fermi_level_per_eV_per_atom": 0.29, "mean_states_per_eV_per_atom_in_ranges_from_the_fermi_level": {"−1.5 to 0 eV": 0.66, "−0.3 to 0 eV": 0.27, "0 to 0.3 eV": 0.33, "0 to 1.5 eV": 0.47}, "shares_at_the_fermi_level_percent": {"Ni 3d": 34, "Ge 4p": 32, "Ca 3d": 20, "Ge 4s": 3, "the rest": 12}, "states_at_the_fermi_level_per_eV_per_atom_of_its_element": {"Ca 3d": 0.17, "Ni 3d": 0.3, "Ge 4s": 0.023, "Ge 4p": 0.28}}, "structure": {"cell": {"a": 5.988, "b": 5.948, "c": 7.441, "beta": 119.5}, "sites": [["Ca", "4e", 0.2002, 0.1407, 0.3915], ["Ni", "4e", 0.387, 0.5954, 0.322], ["Ge", "4e", 0.2612, 0.6421, 0.5668]], "relaxed_in": "r²SCAN", "starting_structure": "a calculated one from the Alexandria database"}, "ground_state": {"method": "r²SCAN", "program": "our DFT code", "energy_above_hull_meV_per_atom": 0, "magnetic_order": "none"}, "notes_on_the_results": {"notes": ["Within 1.5 eV of the Fermi level the density of states, per eV and atom and averaged over about 0.1 eV, is highest (1.85) at the lower end of that range. Within 1.5 eV of the Fermi level it is lowest (0.27) at −0.15 eV."]}, "run_times": {"this_property": ["Our DFT code, r²SCAN single point with density of states, 2 runs (12 atoms, 252 k-points, 1,320-point k-mesh for the density of states): 53 to 58 s each on 16 vCPUs (AMD EPYC).", "Of these, the runs added for the analysis of the shells (methods run: r²SCAN) used 15 vCPU-minutes.", "Of these, the runs added for the analysis of the Fermi level (methods run: r²SCAN) used 14 vCPU-minutes.", "A calculation may also rest on runs that weren't added for it."]}}